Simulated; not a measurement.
{"formula": "Na2FeOsO6", "space_group": "C2/m", "property": "magnetic ground state among collinear orders", "method": {"name": "r²SCAN+U (U = 2.5 eV on Fe)", "program": "dft", "known_error": "On oxides and halides with a U in our tests, it told rightly whether a magnet has a net moment or is an antiferromagnet in 158 of 184, missed measured ordered moments by 0.3 μB on average, and gave an order to 10 of 11 that really have none. Its competing phases and elements may have used any of our builds. Put on one zero, their energies agreed within 0.13 meV per atom in nine of ten, but about one magnetic run in fifty ended in another state."}, "notes": ["The moments are spins alone, and a site's is that within a sphere whose radius is about 0.4 of its atom's shortest bond. That holds only a third to three quarters of a 4d or 5d ion's spin.", "A label such as O1 counts that element's sites, in the structure's order.", "The values with spin–orbit coupling rest on a further run, with no atom moved and the spins started along c. All the others leave it out.", "The magnetic orders were compared without spin–orbit coupling, which is strong on Os, and can change which is lowest."], "caution": "Some of these results are doubtful; see the notes after them.", "values": {"magnetic_order": "ferrimagnetic", "kind_of_order_is_decided_in_this_method": true, "net_moment_μB_per_formula_unit": 4.0, "magnetisation_T": 0.43, "site_moments_μB": {"Fe": 3.93, "Os": -0.36, "O1": 0.07, "O2": 0.06}, "spin_polarisation_at_fermi_level_percent": -100, "whole_band_gap_of_the_insulating_spin_eV": 1.46, "with_spin_orbit": {"sizes_of_spin_moments_μB": {"Fe": 3.93, "Os": 0.34}, "net_spin_moment_μB_per_formula_unit": 4.05}, "without_it_on_the_same_k_points": {"sizes_of_spin_moments_μB": {"Fe": 3.93, "Os": 0.36}, "net_spin_moment_μB_per_formula_unit": 4.0}, "list_of_orders": [{"order": "parallel spins on Fe with Os opposed", "energy_meV_per_magnetic_atom": 0}, {"order": "spins opposed in 2/5 of the Fe–Fe pairs at 5.36 Å and none at 5.41 Å", "energy_meV_per_magnetic_atom": 33}, {"order": "spins opposed in 3/5 of the Fe–Fe pairs at 5.36 Å and none at 5.41 Å (0.1 μB on Os)", "energy_meV_per_magnetic_atom": 111}, {"order": "spins opposed in 2/5 of the Fe–Fe pairs at 5.36 Å and all at 5.41 Å (no moment on Os)", "energy_meV_per_magnetic_atom": 116}]}, "structure": {"cell": {"a": 9.24, "b": 5.409, "c": 5.377, "beta": 125.36}, "sites": [["Na", "4i", 0.2493, 0, 0.7383], ["Fe", "2a", 0, 0, 0], ["Os", "2d", 0, 0.5, 0.5], ["O", "4i", 0.259, 0, 0.1787], ["O", "8j", 0.042, 0.257, 0.3016]], "relaxed_in": "r²SCAN+U (U = 2.5 eV on Fe)", "starting_structure": "a calculated one from the Alexandria database"}, "ground_state": {"method": "r²SCAN+U", "program": "dft", "energy_above_hull_meV_per_atom": 13}, "notes_on_the_results": {"notes": ["By their coarse meshes of k-points, the list's energies can be several meV off.", "The polarisation is averaged over about 0.1 eV, and is negative since it favours the minority spin.", "The pairs that O bridges at over 140° are Fe–O–Os at 3.77 Å (154°) and 3.81 Å (161°), all opposed.", "This is the lowest state found from 11 collinear starts. The list's distances and energies, per Fe, are from rougher runs with fewer k-points, on the structure relaxed from parallel spins. With the two compared states relaxed and with the full k-points, the best other state whose large spins aren't parallel lies 29 meV per Fe higher. The best other state turns over less often than the simplest orders do, as with two layers up and two down, or unevenly, as with one spin in four. Against parallel spins, the lowest of the simplest lies at +111 meV per Fe in the rougher runs. The list leaves out further states, from +134 up.", "The electrons with a U may settle in several states, and this is the lowest that a search found in this cell.", "It is a half-metal, with its gap in the majority spin.", "The crystal comes out as a metal with its U, which suits insulators: a U favours moments, and an order of charges or orbitals that would open a gap can be missed."]}}